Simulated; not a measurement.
{"formula": "La2Co3", "space_group": "Immm", "property": "plasma frequency and Fermi velocity", "method": {"name": "r²SCAN", "program": "The DFT code and BoltzTraP2 26.3.1", "known_error": "In our tests on 28 metals, its plasma frequencies missed the measured ones by 13% in the median and were mostly too high, most of all in the magnets Fe and FeSn, at 1.7 and 2.6 times the measured."}, "notes": ["BoltzTraP2 interpolated the bands from 8800 irreducible k-points. The sums over the Fermi surface are at 300 K, without spin–orbit coupling. The plasma frequency is Drude's, unscreened. All electrons are taken to have one mean free path λ, which isn't calculated. Correlations that make electrons heavier are left out.", "These are the figures of the magnetic order that is given, and can change much with that order.", "The remaining notes are on the crystal's structure and ground state.", "r²SCAN puts the magnetic metals Cr, Fe and Co too low in energy beside many of their compounds, so one that has been made can seem unstable, most of all where that element is among its competing phases.", "r²SCAN can give a metal moments that are too large, or that the real one lacks, and can choose the wrong order."], "structure": {"cell": {"a": 4.333, "b": 4.781, "c": 9.59}, "sites": [["La", "4i", 0, 0, 0.3152], ["Co", "2b", 0, 0.5, 0.5], ["Co", "4g", 0, 0.2514, 0]], "relaxed_in": "r²SCAN", "starting_structure": "a calculated one from the Alexandria database"}, "values": {"plasma_frequency_eV": 2.54, "rms_fermi_velocity_1e5_m_per_s": 2.91, "resistivity_times_mean_free_path_1e-16_ohm_m2": 24.4, "lowest_plasma_frequency_eV": 2.07, "highest_plasma_frequency_eV": 2.88, "resistivity_times_mean_free_path_along_best_axis_1e-16_ohm_m2": 19.7, "resistivity_times_mean_free_path_along_worst_axis_1e-16_ohm_m2": 33.5}, "ground_state": {"method": "r²SCAN", "program": "dft", "energy_above_hull_meV_per_atom": 38, "magnetic_order": "antiferromagnetic"}, "notes_on_the_results": {"notes": ["The plasma frequency is 2.88 eV along a, 2.62 along b and 2.07 along c, with a root mean square of 2.54. On their own k-mesh, these sums have 0.58 states per eV and atom at the Fermi level.", "The resistivity times λ is 19.7 × 10⁻¹⁶ Ω m² along a, 23.5 along b and 33.5 along c, with a harmonic mean of 24.4."]}, "run_times": {"this_property": ["r²SCAN single point with band energies, 33 runs (10 atoms, 448 k-points, spin-polarised): from 13 s (bands at 180 k-points) to 86 s (bands at 320 k-points) on 16 vCPUs, summing to 24 min.", "BoltzTraP2, band interpolation and Boltzmann transport, 4 runs (10 atoms, 16 bands): from 4 s (75 irreducible k-points) to 11 s (1,210 irreducible k-points) on 4 vCPUs (AMD EPYC), summing to 23 s.", "BoltzTraP2, band interpolation and Boltzmann transport, 2 runs (10 atoms, 16 bands): 38 s (3,248 irreducible k-points) and 4.5 min (8,800 irreducible k-points) on 32 vCPUs.", "Together these used 9.3 vCPU-hours."]}}